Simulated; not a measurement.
{"formula": "SrTiO3", "space_group": "Pm-3m", "property": "point defect", "of": {"defect": "Hf on Sr's site"}, "method": {"name": "r²SCAN supercell at one k-point, searched from several starting structures in PBEsol, corrected for its size, and set against HSE06's band edges, with the energies of the states that are stable or nearly so from a larger supercell of 130 atoms", "program": "VASP 6.6.1, with our DFT code for the band edges and the permittivity, and pydefect 0.10.1 for the correction", "known_error": "Twenty-nine levels of Ti to Cu, nearly all in tetrahedral semiconductors, were 0.2 eV from measured ones on average, but both in gaps of over 3.5 eV were 0.8 too high; formation energies were 0.5 eV off for Schottky and Frenkel pairs, nearly all in halides, and a like calculation of neutral oxygen vacancies was 0.8 eV off; those tests had no larger supercell and no 4d or 5d guest."}, "notes": ["Each charge's spin was chosen at a k-point that splits degenerate levels, and in PBEsol unless another came close there, so a higher one may be the true one. Only the nearest neighbours are listed, so longer bonds may be left out. In such a compound of Ti, HSE06's gap may be too wide as well as too narrow, and the levels' depths err with it. The edges' error also passes into the formation energies of charged states, and of those with a shallow or localised carrier.", "Spin–orbit coupling is left out, though it is strong in the 5d shell of Hf, so any level or spin that involves that shell is less sure.", "The remaining notes are on the crystal's structure and ground state.", "The gap in r²SCAN is typically 20 to 30% too narrow, by our tests."], "caution": "Some of these results are doubtful; see the notes after them.", "structure": {"cell": {"a": 3.907}, "sites": [["Sr", "1a", 0, 0, 0], ["Ti", "1b", 0.5, 0.5, 0.5], ["O", "3c", 0, 0.5, 0.5]], "relaxed_in": "r²SCAN", "starting_structure": "a measured one from the Crystallography Open Database"}, "values": {"host_band_gap_eV": 3.34, "stable_charges": [2, 1, 0], "further_charges_may_be_stable": true, "transition_levels": [{"charges": "+2/+1", "above_valence_band_eV": 3.33, "below_conduction_band_eV": 0.0, "kind": "shallow donor"}, {"charges": "+1/0", "above_valence_band_eV": 3.34, "below_conduction_band_eV": 0.0, "kind": "shallow donor"}], "formation_energy_with_fermi_level_at_valence_band_top_eV": {"+2": -5.3, "+1": -1.97, "0": 1.36}, "formation_energy_with_fermi_level_in_mid_gap_eV": -1.97, "growth_for_these_energies": {"favours_the_defect": "most", "chemical_potentials_from_elements_at_0_K_eV": {"Hf": -1.8, "Sr": -2.05}, "in_equilibrium_with": ["solid HfO₂ from the Materials Project", "solid TiO from the Materials Project"]}}, "ground_state": {"method": "r²SCAN", "program": "our DFT code", "energy_above_hull_meV_per_atom": 0, "magnetic_order": "none"}, "notes_on_the_results": {"notes": ["The perfect crystal gains by a distortion that a defect or a carrier set off in another calculation, so it is probably unstable at 0 K, and these numbers are for the undistorted form.", "Charges from +2 to 0 were calculated, in a supercell of 60 atoms whose images lie 9.6 Å apart. There, at one mean-value k-point, away from Γ, VASP relaxed eleven defect structures with PBEsol, and then, with r²SCAN, the best at each charge that the defect held. A relaxation stops, often at its first step in the second functional, once it is predicted to gain under 4 meV more in the first or 8 meV in the second, and that gain is counted. One that runs out of steps may have up to 50 meV left. The size correction (after Kumagai and Oba) uses a static permittivity taken as over 200. In our DFT code's perturbation theory with r²SCAN a polar vibration is imaginary, at 87i cm⁻¹, so the crystal has no static permittivity of its own, and that vibration is taken as real and very soft.", "Aligned by the mean electrostatic potential, HSE06's valence-band top lies 0.70 eV below r²SCAN's, and its conduction-band bottom 0.40 eV above r²SCAN's, whose gap is 2.24 eV with the supercell's settings. Unless it is said below, a deep level stays put while those edges move, so its depth changes by that edge's shift.", "With r²SCAN, VASP also relaxed the states that are stable or nearly so in a larger supercell, of 130 atoms whose images lie 12.4 Å apart, and corrected them likewise. That changed their energies by −0.08 eV at +2. The results include those changes, while the structures and any other state's energy are the first cell's. Counting from the valence-band top, the first cell alone gave (+2/+1) shallow, under 0.01 eV from the conduction-band bottom by a hydrogen-like model; (+1/0) shallow, under 0.01 eV from the conduction-band bottom by a hydrogen-like model.", "The level (+2/+1) is shallow: no deeper state of its electron was found by a search that began in PBEsol, and a hydrogen-like model with a calculated band mass of 0.9 free-electron masses binds it by under 0.01 eV. The level (+1/0) is shallow: no deeper state of its electron was found by a search that began in PBEsol, and a hydrogen-like model with a calculated band mass of 0.9 free-electron masses binds it by under 0.01 eV.", "At a charge of +2, it has 6 O at 2.03 to 2.18 Å, where Sr had 12 O at 2.76 Å (of which 6 O are now 3.27 to 3.49 Å away), and lies 0.8 Å off the site.", "Where Hf has a partly filled d or f shell, its levels are less sure, since r²SCAN misplaces such a shell. No run was made at a negative charge, since the search stops where PBEsol shows no level of the defect's own for more electrons, so such a state isn't ruled out.", "O₂ is taken as no richer than at 1000 K and 1 bar, and all else is at 0 K. With the Fermi level less than 2.65 eV above the valence-band top its energy is below zero, so it would form until it had pushed the Fermi level back.", "The functionals r²SCAN, HSE06 and DD-RSH-CAM agree that this defect can turn positive (a donor level), and that it is stable at a charge of +2, +1 and 0. A level counts here however deep it is, and needn't dope the crystal. Further charges may be stable in each. Of the levels that can be compared, (+2/+1) differs most: r²SCAN, HSE06 and DD-RSH-CAM put it 100%, 100% and 87% of the way up their gaps, and differ by 13% of the gap. In r²SCAN and HSE06 it is taken as shallow, with a hydrogen-like model's depth. Levels that aren't settled in DD-RSH-CAM are left out of this comparison, and the functionals may differ more on those. These results aren't independent: each hybrid starts from r²SCAN's structures and spins and tries no other charge, and r²SCAN takes HSE06's band edges.", "Across a series of dopants on Sr's site in this crystal, r²SCAN, HSE06 and DD-RSH-CAM mostly agree on the trend of the levels that all three give as values. Among 10 dopants, 25 pairs of those levels have the same charges and lie at least 5% of the gap apart in some functional, and all three put 23 of these pairs in the same order. That leaves out any level that one of them doesn't settle, on which they may agree less. On whether a dopant can turn positive, negative, both or neither anywhere in the gap, they agree for 6 of the 7 whose stable charges all three give."]}, "run_times": {"this_property": ["Our DFT code, r²SCAN single point (5 atoms, 128 k-points): 6 s on 4 vCPUs (Intel Xeon Platinum 8259CL).", "Our DFT code, HSE06 single point (5 atoms, 128 k-points): 5 s on 16 vCPUs (AMD EPYC).", "Our DFT code, r²SCAN single point with band energies (5 atoms, 500 k-points, bands at 4 k-points): 4 s on 4 vCPUs (AMD EPYC).", "Our DFT code, r²SCAN DFPT Γ-point phonons, permittivity and Born charges with their ground state (5 atoms, 256 k-points, further k-points of its own for the field's response): 16 s on 4 vCPUs (Intel Xeon 6975P-C).", "pydefect, finite-size charge corrections, 15 runs: 1 to 3 s each on 4 vCPUs (AMD EPYC), summing to 30 s.", "Its runs, timed or not, include those on the perfect crystal, and any on an element, but not those behind its hull of competing phases."]}}